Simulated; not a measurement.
{"formula": "Rh5Cu", "space_group": "P4/mmm", "property": "plasma frequency and Fermi velocity", "method": {"name": "r²SCAN", "program": "The DFT code and BoltzTraP2 26.3.1", "known_error": "In our tests on 28 metals, its plasma frequencies missed the measured ones by 13% in the median and were mostly too high, most of all in the magnets Fe and FeSn, at 1.7 and 2.6 times the measured."}, "notes": ["BoltzTraP2 interpolated the bands from 1539 irreducible k-points. The sums over the Fermi surface are at 300 K, without spin–orbit coupling. The plasma frequency is Drude's, unscreened. All electrons are taken to have one mean free path λ, which isn't calculated. Correlations that make electrons heavier are left out."], "values": {"plasma_frequency_eV": 6.87, "rms_fermi_velocity_1e5_m_per_s": 4.44, "resistivity_times_mean_free_path_1e-16_ohm_m2": 4.9, "lowest_plasma_frequency_eV": 6.13, "highest_plasma_frequency_eV": 7.21, "resistivity_times_mean_free_path_along_best_axis_1e-16_ohm_m2": 4.47, "resistivity_times_mean_free_path_along_worst_axis_1e-16_ohm_m2": 6.08}, "structure": {"cell": {"a": 2.688, "c": 11.131}, "sites": [["Rh", "1a", 0, 0, 0], ["Rh", "2g", 0, 0, 0.3382], ["Rh", "2h", 0.5, 0.5, 0.1716], ["Cu", "1d", 0.5, 0.5, 0.5]], "relaxed_in": "r²SCAN", "starting_structure": "a calculated one from the Alexandria database"}, "ground_state": {"method": "r²SCAN", "program": "dft", "energy_above_hull_meV_per_atom": 35, "magnetic_order": "none"}, "notes_on_the_results": {"notes": ["The plasma frequency is 7.21 eV in the ab plane and 6.13 along c, with a root mean square of 6.87. On their own k-mesh, these sums have 1.23 states per eV and atom at the Fermi level.", "The resistivity times λ is 4.47 × 10⁻¹⁶ Ω m² in the ab plane and 6.08 along c, with a harmonic mean of 4.90."]}, "run_times": {"this_property": ["r²SCAN single point with band energies, 5 runs (6 atoms, 600 k-points): from 17 s (bands at 98 k-points) to 38 s (bands at 320 k-points) on 4 vCPUs (AMD EPYC), summing to 2.4 min.", "r²SCAN single point with band energies, 3 runs (6 atoms, 600 k-points): from 7 s (bands at 598 k-points) to 11 s (bands at 769 k-points) on 16 vCPUs (AMD EPYC), summing to 28 s.", "BoltzTraP2, band interpolation and Boltzmann transport, 4 runs (6 atoms, 13 bands): from 10 s (98 irreducible k-points) to 31 s (1,539 irreducible k-points) on 4 vCPUs (Intel Xeon), summing to 72 s.", "Together these used 22 vCPU-minutes."]}}